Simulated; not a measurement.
{"material": "amorphous Si₆₅B₂₆Al₉ oxide", "nominal_atomic_percent": {"Al": 3.19, "B": 9.2, "O": 64.6, "Si": 23.01}, "how_its_cells_were_made": "The learned potential PET-MAD-S 1.6 cooled 6 melts of about 99 atoms (starting temperature 4300 to 4500 K) at 120 K/ps, with its pressure corrected to DFT's, to 45% of their starting temperature, and then to 300 K in a few ps. VASP, in r²SCAN+rVV10 without spin, then relaxed each glass's atoms and volume at 0 K. Springs kept the hot anions from pairing. So fast a quench leaves more disorder than a real glass has, and the composition may really crystallise or unmix.", "caution": "Some of these results are doubtful; see the notes after them.", "cell": "Number 3 of 5. One cell's values scatter about the glass's.", "atoms_in_the_cell": {"Al": 3, "B": 9, "O": 62, "Si": 22}, "structure": {"method": "A learned potential's quench, last relaxed in r²SCAN+rVV10 by our DFT code.", "cubic_cell_side_angstrom": 11.01, "positions_angstrom": {"Al": [[10.44, 10.24, 0.16], [4.43, 7.47, 0.25], [6.13, 3.88, 4.11]], "B": [[4.41, 2.32, 5.46], [10.93, 9.79, 2.86], [8.14, 4.01, 7.54], [7.21, 7.93, 3.45], [9.4, 6.29, 0.2], [10.99, 1.26, 3.39], [8.08, 2.56, 2.72], [6.21, 9.92, 2.51], [2.8, 4.99, 0.54]], "O": [[0.32, 1.84, 2.22], [10.59, 8.61, 3.48], [6.39, 10.95, 1.64], [3.19, 0.7, 7.7], [7.01, 3.58, 6.9], [6.09, 7.74, 0.75], [10.21, 7.22, 5.72], [3.56, 10.89, 10.2], [1.77, 7.64, 5.6], [7.08, 8.98, 9.67], [11.0, 9.11, 10.02], [8.7, 10.36, 0.49], [7.81, 3.44, 3.56], [7.09, 1.36, 10.59], [8.11, 4.16, 8.92], [2.69, 4.23, 1.68], [9.46, 0.84, 6.51], [10.82, 10.94, 3.64], [2.08, 1.88, 0.21], [2.59, 9.03, 3.51], [1.06, 0.46, 6.09], [4.97, 9.63, 2.96], [6.35, 3.89, 10.88], [8.35, 1.66, 1.86], [0.0, 4.55, 8.88], [4.0, 5.76, 0.75], [3.41, 8.56, 1.05], [0.73, 5.31, 6.49], [3.16, 9.93, 5.86], [0.3, 9.83, 1.59], [4.45, 7.25, 9.53], [5.72, 5.28, 5.06], [6.9, 6.33, 9.74], [7.6, 10.11, 7.45], [8.58, 5.18, 0.32], [9.27, 4.32, 6.87], [7.3, 9.21, 2.96], [6.07, 7.21, 3.36], [10.39, 9.72, 7.61], [5.26, 5.13, 8.09], [4.35, 3.12, 6.59], [10.74, 2.08, 4.48], [0.61, 7.47, 7.97], [2.11, 9.51, 8.46], [4.96, 9.89, 8.28], [5.37, 4.13, 2.54], [0.04, 3.5, 0.27], [3.76, 6.01, 3.42], [5.48, 2.58, 8.85], [10.72, 6.12, 11.0], [0.28, 2.74, 6.97], [4.32, 7.69, 5.27], [5.47, 2.38, 4.64], [6.23, 7.7, 7.61], [8.31, 7.37, 4.01], [10.71, 0.91, 10.77], [8.96, 9.5, 5.4], [3.35, 1.49, 5.2], [8.79, 7.52, 0.18], [2.02, 5.11, 10.48], [4.63, 1.96, 0.33], [3.19, 0.09, 1.77]], "Si": [[9.11, 10.28, 6.8], [0.42, 4.77, 10.4], [6.44, 9.24, 8.18], [3.35, 0.93, 0.39], [0.61, 6.93, 6.44], [10.86, 1.52, 6.0], [7.49, 4.8, 10.23], [9.55, 8.21, 4.64], [5.56, 6.61, 8.61], [2.95, 8.57, 5.03], [5.85, 2.39, 10.41], [10.85, 4.24, 7.3], [0.54, 9.0, 8.55], [5.51, 3.6, 7.58], [5.01, 6.54, 4.37], [2.66, 0.42, 6.19], [7.27, 7.8, 10.72], [4.06, 4.94, 2.27], [3.44, 10.43, 8.66], [3.49, 9.58, 2.27], [7.67, 0.48, 0.81], [0.51, 1.97, 0.61]]}}, "density": {"method": "The volume that VASP's r²SCAN+rVV10 gave after the learned potential's quench.", "known_error": "It was 4% from the measured density (root mean square) in 45 oxide glasses and dense films.", "g_per_cm3": 2.22}, "thermal_conductivity": {"method": "Calculated by the harmonic theory of Allen and Feldman, in r²SCAN+rVV10 without spin, by our plane-wave PAW DFT code. That relaxed the cell's atoms again at its volume, to 0.003 eV/Å, and found its force constants by perturbation theory, at 500 eV and Γ. They were interpolated to 4×4×4 wavevectors, with the long-ranged forces of the Born charges. A mode's diffusivity sums its couplings to the others by the heat flux, and we gave that sum's delta function a Gaussian's standard deviation of 1.7 meV, which is four spacings of the lower half of the modes. The modes have Bose–Einstein statistics, and the structure is frozen at every temperature. Anharmonicity, the long free paths of sound waves, any electrons' heat and a film's interfaces are left out.", "known_error": "It usually reads low, and it failed its check on films. For about 55 bulk oxide glasses at room temperature, it gave a median 0.8 of the measured value, and 0.65 to 1.1 for eight in ten. About a quarter of those were measured as diffusivities, which we multiplied by our own heat capacities. For 19 oxide and nitride films the median was 0.8 too, but that range was 0.5 to 1.6, and it predicted the changes between one laboratory's films no better than assuming none. In–Zn and In–Ga–Zn oxides read 0.45 to 0.75, and no oxide of Hf or Zr could be checked. Other temperatures are nearly unchecked, and the cold values can be much lower still, as Si₃N₄'s was at 100 K.", "at_300_k_w_per_m_k": 0.787, "along_x_y_and_z_at_300_k_w_per_m_k": [0.85, 0.812, 0.698], "by_temperature_w_per_m_k": {"100 K": 0.386, "150 K": 0.539, "200 K": 0.647, "250 K": 0.727, "300 K": 0.787, "400 K": 0.87, "500 K": 0.924, "600 K": 0.96}}, "dielectric_response": {"method": "Perturbation theory in r²SCAN+rVV10 by our DFT code, on a shifted 2×2×2 mesh, with the ions' part from the harmonic modes at Γ. One soft mode can dominate that part in a cell.", "known_error": "These weren't themselves checked against measurements. In 356 oxide cells both constants were a median 2% above those of a method in VASP, whose static constant erred by about 25% against measured oxides. That one was 1.6 to 1.8 times too high for five of nine films with much La or Zr, and only 0.4 to 0.6 of the four highest measured constants, those of Nb₂O₅, SrTa₂O₆, LaLuO₃ and a bismuth borate.", "electronic_dielectric_constant": 2.2, "static_dielectric_constant": 3.94, "mean_born_charges_e": {"Al": 2.64, "B": 2.1, "O": -1.58, "Si": 3.23}}, "notes_on_the_results": {"caution": ["In this cell, as last relaxed in r²SCAN+rVV10 by our DFT code, boron has only two neighbours within 2 Å at 1 of 9 sites. The learned potential's fast quench often leaves such atoms, which a real glass needn't have. In r²SCAN+rVV10, cells with them typically have a harmonic mode at 1,800 to 2,100 cm⁻¹, which cells without them lack."], "remarks": ["One melt gave no relaxation. The relaxation stalled."]}, "run_times": ["r²SCAN+rVV10 relaxation, perturbation theory with a field and Allen–Feldman sums in our DFT code (96 atoms): 345 s on 16 vCPUs (AMD EPYC)."]}